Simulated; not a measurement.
{"formula": "C2H10Br2N4OS2", "space_group": "P2/c", "property": "refractive index and optical absorption", "method": {"name": "r²SCAN+rVV10 by independent particles, moved to HSE06's gap, without excitons, local fields, phonons or spin–orbit coupling", "program": "dft", "known_error": "In our tests on three crystals of molecules or rare-gas atoms the refractive index was 6 to 9% too high, partly because their relaxed cells are denser than the measured ones."}, "notes": ["Local fields, which are strong in a molecule or a molecular ion, would lower the index most along its bonds, and can halve the birefringence, though they hardly changed a carbonate's.", "The onsets rest on HSE06's gap, which is too narrow in such crystals, and leave out excitons, which lower a real edge and so take back much of that error, or reverse it. In our two tests, that gap lay 0.3 and 0.4 eV above the measured edge of absorption.", "Coordinates of k are in the reciprocal axes of the conventional cell.", "The remaining notes are on the crystal's structure and ground state.", "In a crystal of molecules, the gap in r²SCAN+rVV10 was typically 35 to 45% narrower than by G₀W₀ in our tests."], "caution": "Some of these results are doubtful; see the notes after them.", "structure": {"cell": {"a": 8.607, "b": 4.92, "c": 12.242, "beta": 99.13}, "sites": [["C", "4g", 0.3205, 0.0896, 0.1458], ["H", "4g", 0.0624, 0.3399, 0.8035], ["H", "4g", 0.0967, 0.0313, 0.1732], ["H", "4g", 0.1224, 0.2779, 0.073], ["H", "4g", 0.3732, 0.3593, 0.0348], ["H", "4g", 0.4628, 0.1796, 0.3952], ["O", "2e", 0, 0.7816, 0.25], ["N", "4g", 0.1698, 0.1425, 0.1319], ["N", "4g", 0.4192, 0.2157, 0.0922], ["S", "4g", 0.3814, 0.1694, 0.7454], ["Br", "4g", 0.2027, 0.3625, 0.4267]], "relaxed_in": "r²SCAN+rVV10", "starting_structure": "a measured one from the Crystallography Open Database"}, "values": {"refractive_index_at_long_wavelengths": 1.77, "electronic_permittivity": 3.13, "refractive_index_at_589_nm": 1.8, "refractive_index_at_589_nm_by_polarisation": {"along c": 1.73, "along b": 1.74, "perpendicular to the bc plane": 1.93}, "birefringence_at_long_wavelengths": 0.179, "birefringence_at_589_nm": 0.194, "abbe_number": 32, "onset_of_direct_absorption_at_1_per_μm_eV": 4.53, "onset_above_band_gap_eV": 0.07, "onset_of_direct_absorption_at_10_per_μm_eV": 5.29, "direct_absorption_at_589_nm_per_μm": 0, "efficiency_of_an_ideal_solar_cell_0.5_μm_thick_by_direct_absorption_percent": 0.0}, "ground_state": {"method": "r²SCAN+rVV10", "program": "dft", "energy_above_hull_meV_per_atom": 95, "magnetic_order": "none"}, "notes_on_the_results": {"notes": ["Every transition is moved up by 0.93 eV, which makes the least direct gap 4.50 eV, as in HSE06. The band gap in HSE06 is 4.46 eV, and without phonons nothing is absorbed between the two.", "The transition across r²SCAN+rVV10's least direct gap, at the zone-boundary point k = (0.5, 0, 0), is weak: its Kane energy 2|p|²/m is 0.29 eV, as a mean over polarisations. The first transition at that point whose mean Kane energy is 1 eV or more lies 2.14 eV higher.", "Some polarisation reaches 1 per μm at 4.50 eV, and at 4.70 eV all of them do, a spread of 0.20 eV. The first polarisation lies at 26° from c and the last at 49° from a, 76° apart.", "Up to 12 eV, the mean ε₂, smoothed by 0.1 eV, has 5 peaks, of which the lowest in energy and the most prominent are 1.1 at 5.6 eV, 5.5 at 6.7 eV, 4.4 at 8.4 eV and 4.8 at 11.0 eV.", "Spin–orbit coupling, which is left out, narrows the band gap by 0.07 eV, and may move the onsets by as much."]}, "run_times": {"this_property": ["HSE06 single point with band energies (42 atoms, 12 k-points, bands at 8 k-points): 20 s on 16 vCPUs (AMD EPYC).", "r²SCAN+rVV10 single point with independent-particle optics (42 atoms, 36 k-points, 18-point k-mesh for the optics, 185 bands, k·p interpolation between the k-points): 28 s on 16 vCPUs (AMD EPYC).", "r²SCAN+rVV10 single point with independent-particle optics (42 atoms, 36 k-points, 1 k-point for the optics, 69 empty bands): 20 s on 16 vCPUs (AMD EPYC).", "Together these used 18 vCPU-minutes."]}}